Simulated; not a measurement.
{"formula": "Rb3HTe", "space_group": "Pm-3m", "property": "electric field gradients and quadrupole couplings", "method": {"name": "r²SCAN+rVV10", "program": "dft", "known_error": "In our tests on 74 crystals, 83 quadrupole couplings of various elements lay typically 10% from the measured ones, and within 25% four times in five, though small ones can be far off."}, "notes": ["The gradients are for atoms at rest. Vzz is the tensor's principal value of largest size. A coupling is the size of eQVzz/h, for the isotope's tabulated quadrupole moment Q (Stone, IAEA, INDC(NDS)-0833, 2021).", "Spin–orbit coupling is left out, which can move the gradients at and beside Te. In our tests it moved some heavy elements' by next to nothing, and Bi's in Bi₂Se₃ by over half.", "Our tests had no ²H.", "The remaining notes are on the crystal's structure and ground state.", "The gap in r²SCAN+rVV10 is typically 20 to 30% too narrow, by our tests.", "With spin–orbit coupling a gap in r²SCAN+rVV10 is usually too narrow, so it needn't be nearer the real one than the gap without."], "values": {"sites": {"Rb": {"Vzz_1e21_V_per_m2": -3.33, "asymmetry": 0.0, "Vzz_axis": "along ⟨100⟩ (towards a neighbouring H)", "isotope": "87Rb", "quadrupole_coupling_size_MHz": 10.8, "highest_NQR_line_MHz": 5.38}, "H": {"Vzz_1e21_V_per_m2": 0.0}, "Te": {"Vzz_1e21_V_per_m2": 0.0}}}, "structure": {"cell": {"a": 5.544}, "sites": [["Rb", "3c", 0, 0.5, 0.5], ["H", "1b", 0.5, 0.5, 0.5], ["Te", "1a", 0, 0, 0]], "relaxed_in": "r²SCAN+rVV10", "starting_structure": "a calculated one from the Alexandria database"}, "ground_state": {"method": "r²SCAN+rVV10", "program": "dft", "energy_above_hull_meV_per_atom": 0, "magnetic_order": "none"}, "notes_on_the_results": {"notes": ["Among the atoms of Rb, Vzz lies along 3 different directions."]}, "run_times": {"this_property": ["r²SCAN+rVV10 single point with electric field gradients (5 atoms, 256 k-points): 12 s on 4 vCPUs (Intel Xeon)."]}}